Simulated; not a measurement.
{"formula": "Rh2CrIn", "space_group": "I4/mmm", "property": "altermagnetism and spin splitting", "method": {"name": "r²SCAN", "program": "dft", "known_error": "Its classing of a given order agreed with a second analysis for all 137 antiferromagnets in our tests, so it is as sure as the calculated order and structure."}, "notes": ["In the calculated order, spins are opposed in half of the Cr–Cr pairs at 4.24 Å and in half at 4.51 Å. The real crystal's pattern can be another.", "The remaining notes are on the crystal's structure and ground state.", "r²SCAN puts the magnetic metals Cr, Fe and Co too low in energy beside many of their compounds, so one that has been made can seem unstable, most of all where that element is among its competing phases.", "r²SCAN can give a metal moments that are too large, or that the real one lacks, and can choose the wrong order."], "values": {"is_altermagnet": false, "largest_spin_moment_within_a_sphere_μB": 3.06}, "structure": {"cell": {"a": 4.237, "c": 6.751}, "sites": [["Rh", "4d", 0, 0.5, 0.25], ["Cr", "2a", 0, 0, 0], ["In", "2b", 0, 0, 0.5]], "relaxed_in": "r²SCAN", "starting_structure": "a calculated one from the Alexandria database"}, "ground_state": {"method": "r²SCAN", "program": "dft", "energy_above_hull_meV_per_atom": 21, "magnetic_order": "antiferromagnetic"}, "notes_on_the_results": {"notes": ["It isn't an altermagnet, since a translation takes one spin's atoms to the other's, which makes the two spins' bands the same at every k-point. None of the orders that were searched is one."]}}